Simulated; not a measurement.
{"formula": "SrRh5P2", "space_group": "Immm", "property": "relaxed structure and formation energy", "method": {"name": "r²SCAN", "program": "dft", "known_error": "On compounds other than oxides and halides in our tests, it missed measured formation enthalpies by 0.06 eV per atom and volumes by 1.6% on average. Its competing phases and elements may have used any of our builds. Put on one zero, their energies agreed within 0.13 meV per atom in nine of ten, but about one magnetic run in fifty ended in another state."}, "notes": ["A learned potential took the relaxation's first steps, and DFT finished it. No distortion of lower symmetry was looked for, except any that an order of spins or orbitals brings, so the crystal may be unstable against one.", "The hull is built from a list of measured and predicted phases of these elements, in the same method. Most of those were relaxed by a learned potential and then loosely by DFT, which in a few left the potential's cell as it was.", "In our tests the cohesive energies of 22 transition metals missed by 0.4 eV per atom on average, and a compound carries its elements' errors in proportion.", "The states at the Fermi level are averaged over about 0.1 eV.", "A label such as Rh1 counts that element's sites, in the structure's order.", "The formation energy is relative to fcc Sr (ferromagnetic in r²SCAN, unlike the real metal; the moments lower that metal by about 8 meV per Sr atom), fcc Rh and black P (measured enthalpies usually start from red P or else from white P, which lies higher).", "Our list of phases has no other structure of this formula, so none was compared."], "structure": {"cell": {"a": 3.905, "b": 6.731, "c": 9.606}, "sites": [["Sr", "2a", 0, 0, 0], ["Rh", "2d", 0.5, 0, 0.5], ["Rh", "8l", 0, 0.1981, 0.3447], ["P", "4j", 0.5, 0, 0.265]], "relaxed_in": "r²SCAN", "before_relaxation": {"source": "a calculated one from the Alexandria database", "space_group": "Immm", "cell": {"a": 3.928, "b": 6.791, "c": 9.697}, "sites": [["Sr", "2a", 0, 0, 0], ["Rh", "2d", 0.5, 0, 0.5], ["Rh", "8l", 0, 0.199, 0.345], ["P", "4j", 0.5, 0, 0.2654]]}}, "values": {"formation_energy_eV_per_atom": -0.771, "energy_above_hull_meV_per_atom": 0, "cohesive_energy_eV_per_atom": 5.24, "band_gap_eV": 0.0, "states_at_fermi_level_per_eV_per_atom": 0.42, "unenhanced_sommerfeld_coefficient_mJ_per_K2_per_mol_of_atoms": 0.99, "density_g_per_cm3": 8.74, "volume_Å3_per_atom": 15.78, "magnetic_order": "none", "dimensions_of_bonding": 3, "is_polar": false, "nearest_neighbours_Å": {"Rh–P": 2.26, "Sr–Rh": 3.19}, "neighbours": {"Sr": "14 Rh (8 at 3.19, 2 at 3.37 and 4 at 3.57 Å) and 4 P at 3.21 Å", "Rh1": "2 P at 2.26 Å (180° apart), 8 Rh at 2.80 Å and 2 Sr at 3.37 Å", "Rh2": "3 P (1 at 2.29 and 2 at 2.49 Å), 6 Rh at 2.67 to 2.98 Å and 3 Sr (2 at 3.19 and 1 at 3.57 Å)", "P": "7 Rh (1 at 2.26, 2 at 2.29 and 4 at 2.49 Å) and 2 Sr at 3.21 Å"}, "shortest_distances_of_other_pairs_Å": {"Sr–Sr": 3.91}, "lowest_mixture_of_other_formulas": [{"formula": "Rh2P", "space_group": "Fm-3m", "share_of_atoms": 0.5, "formation_energy_eV_per_atom": -0.844, "structure_is_from": "the Materials Project"}, {"formula": "Sr3Rh7P2", "space_group": "R-3m", "share_of_atoms": 0.5, "formation_energy_eV_per_atom": -0.686, "structure_is_by_analogy": true}], "energy_above_that_mixture_meV_per_atom": -6}, "notes_on_the_results": {"notes": ["Through its 4 P, Sr shares edges with 2 Sr and 4 Rh, and corners with 20 Rh. Through its 2 P, Rh1 shares corners with 4 Sr and 12 Rh (Rh–P–Rh 72 to 117°). Through its 3 P, Rh2 shares edges with 1 Sr and 3 Rh, and corners with 4 Sr and 12 Rh (Rh–P–Rh 72 to 144°).", "The relaxed crystal is itself among the listed phases, one from Alexandria.", "No lower state came from starting with parallel spins."]}, "run_times": {"relaxation_and_ground_state": ["The learned potential PET-MAD, first guess at the structure, which DFT may not use (8 atoms): 17 s on 4 vCPUs (AMD EPYC).", "r²SCAN single point, 5 runs (8 atoms): from 9 s (288 k-points, light settings) to 22 s (288 k-points, spin-polarised, light settings) on 4 vCPUs (Intel Xeon), summing to 72 s.", "r²SCAN relaxation (8 atoms, 288 k-points, 5 steps): 29 s on 4 vCPUs (Intel Xeon Platinum 8259CL).", "r²SCAN single point with band energies (8 atoms, 320 k-points, bands at 286 k-points): 21 s on 4 vCPUs (Intel Xeon 6975P-C).", "Together these used 9.3 vCPU-minutes."]}}